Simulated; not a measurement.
{"formula": "MoSe2", "space_group": "P6_3/mmc", "property": "point defect", "of": {"defect": "Re on Mo's site"}, "method": {"name": "HSE06 supercell at one k-point, with the atoms held where r²SCAN+rVV10 left them after a search in PBEsol, and corrected for its size", "program": "VASP 6.6.1, with our DFT code for the band gap and the permittivities, and pydefect 0.10.1 for the correction", "known_error": "Twenty donors' levels were 0.13 eV from measured ones on average, but the eight deeper than 0.1 eV were 0.3 off and the worst 1.2."}, "notes": ["Charges from +3 to −1 were calculated, in a supercell of 54 atoms whose images lie 9.9 Å apart. There, at one mean-value k-point, away from Γ, VASP relaxed 16 defect structures with PBEsol, and then, with r²SCAN+rVV10, the best at each charge that the defect held. A relaxation stops, often at its first step in the second functional, once it is predicted to gain under 4 meV more in the first or 8 meV in the second, and that gain is counted. One that runs out of steps may have up to 50 meV left. The size correction (after Kumagai and Oba) uses a static permittivity of 6.5 to 16.3 by axis.", "Where Re has a partly filled d or f shell, its levels are less sure, since its structures and spins are r²SCAN's, and a hybrid too can misplace such a shell.", "Only the nearest neighbours are listed, so longer bonds may be left out.", "The remaining notes are on the crystal's structure and ground state.", "A real form can lie above another if it is made at high pressure or temperature. DFT can also misrank two forms, as r²SCAN puts rutile above anatase, and hcp Co above bcc."], "caution": "Some of these results are doubtful; see the notes after them.", "values": {"host_band_gap_eV": 1.48, "stable_charges": [1, 0], "transition_levels": [{"charges": "+1/0", "above_valence_band_eV": 0.93, "below_conduction_band_eV": 0.55}]}, "structure": {"cell": {"a": 3.309, "c": 13.224}, "sites": [["Mo", "2b", 0, 0, 0.25], ["Se", "4f", "1/3", "2/3", 0.1248]], "relaxed_in": "r²SCAN+rVV10", "starting_structure": "a calculated one from the Materials Project"}, "ground_state": {"method": "r²SCAN+rVV10", "program": "our DFT code", "energy_above_hull_meV_per_atom": 6, "magnetic_order": "none"}, "notes_on_the_results": {"notes": ["The perfect crystal gains by a distortion that a defect or a carrier set off in another calculation, so it is probably unstable at 0 K, and these numbers are for the undistorted form.", "VASP then ran HSE06 on four of the defect's structures and on the perfect cell, with the atoms held. Those are the states that were stable in r²SCAN or might become so, and the hybrid hasn't tested any other charge. The valence-band top is the perfect cell's highest level, moved by r²SCAN's step from its k-point to the true top, and the gap of 1.5 eV is HSE06's by our DFT code.", "As the Fermi level rises through the gap, the defect's charge goes from +1 to 0. (+1/0) lies 0.93 eV above the valence-band top and 0.55 eV below the conduction-band bottom. No negative state was found to be stable in the gap (though the crossing (0/−1) lies only 0.04 eV inside the conduction band).", "Counting from the valence-band top, the study from r²SCAN+rVV10's energies, in the same gap, has (+1/0) at 0.97 eV; (0/−1) at 1.38 eV.", "At a charge of +1, it has 6 Se at 2.49 to 2.52 Å, where Mo had 6 Se at 2.53 Å. At a charge of 0, with one unpaired electron and 57% of the atoms' spin on one Re and one Mo, it has 6 Se at 2.48 to 2.53 Å, where Mo had 6 Se at 2.53 Å.", "The remaining notes are on the crystal's structure and ground state.", "The crystal lies 6 meV per atom above another structure of this formula, one from the Materials Project in space group R3m.", "At its size, the gap in r²SCAN+rVV10 is typically 20 to 40% too narrow, by our tests, and can be under half the real one."]}, "run_times": {"this_property": ["Our DFT code, r²SCAN single point, 2 runs (6 atoms): 4 s (98 k-points) and 5 s (363 k-points) on 4 vCPUs (Intel Xeon).", "Our DFT code, r²SCAN single point with band energies, 4 runs (6 atoms): from 3 s (98 k-points, bands at 22 k-points) to 7 s (98 k-points, bands at 70 k-points) on 4 vCPUs, summing to 19 s.", "Our DFT code, HSE06 single point with band energies (6 atoms, 128 k-points, bands at 3 k-points): 32 s on 16 vCPUs (AMD EPYC).", "Our DFT code, r²SCAN DFPT Γ-point phonons, permittivity and Born charges with their ground state (6 atoms, 128 k-points, 128-point k-mesh for the density and further k-points of its own for the field's response): 53 s on 4 vCPUs (AMD EPYC).", "pydefect, finite-size charge corrections, 25 runs: 2 to 4 s each on 4 vCPUs, summing to 64 s.", "Its runs, timed or not, include those on the perfect crystal, and the semilocal search for the defect's structures."]}}